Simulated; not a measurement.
{"formula": "ZrOS", "space_group": "P2_13", "property": "Bader charges", "method": {"name": "r²SCAN, with Bader's analysis of the density", "program": "our DFT code", "known_error": "In our tests on over 100 crystals, our DFT code's and VASP's mean charges of an element differed by 0.01 e in the median, and by about 0.3 e at most, in perchlorates, where our DFT code's match a calculation with all the electrons."}, "notes": ["A Bader charge is not an oxidation state: in a salt it's usually smaller, and in an alloy it also counts how the atoms share the space.", "Our own script averages the atoms' charges, and gives any maximum of the density on a bond between two like atoms of a non-metal or metalloid to those atoms.", "The remaining notes are on the crystal's structure and ground state.", "The gap in r²SCAN is typically 20 to 30% too narrow, by our tests."], "structure": {"cell": {"a": 5.723}, "sites": [["Zr", "4a", 0.3212, 0.3212, 0.3212], ["O", "4a", 0.905, 0.905, 0.905], ["S", "4a", 0.5821, 0.5821, 0.5821]], "relaxed_in": "r²SCAN", "starting_structure": "a measured one from the Crystallography Open Database"}, "values": {"mean_charges_e": {"Zr": 2.47, "O": -1.3, "S": -1.17}, "mean_basin_volumes_Å3": {"Zr": 11.2, "O": 12.1, "S": 23.5}}, "ground_state": {"method": "r²SCAN", "program": "our DFT code", "energy_above_hull_meV_per_atom": 0, "magnetic_order": "none"}, "notes_on_the_results": {"notes": ["The remaining notes are on the crystal's structure and ground state.", "An estimate puts this formula's other structure higher. It rests on a stored DFT result in our DFT code's r²SCAN+rVV10, shifted by a fit to the scale of our DFT code's r²SCAN. Only the shift depends on a structure that a learned potential relaxed."]}, "run_times": {"this_property": ["Our DFT code, r²SCAN single point with Bader charges (12 atoms, 250 k-points): 7 s on 4 vCPUs (AMD EPYC)."]}}